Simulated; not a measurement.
{"material": "amorphous Zr₀.₆Sn₀.₄O₂ on GaN", "family": "amorphous insulators on GaN and silicon carbide", "design": {"channel": "GaN", "host": "Zr", "guest": "Sn", "share": 0.4, "nitrogen": 0}, "what": "one periodic stack of amorphous Zr₀.₆Sn₀.₄O₂ and GaN(0001), with two interfaces", "formula": "Ga120Sn14Zr21H18N120O79", "method": "Quenched from the melt with the learned potential PET-MAD, and partly relaxed in r²SCAN with the channel's inner planes held. The barriers use this stack's line-up, HSE06 edges for the channel, and dielectric-dependent PBE0 edges for the vibrating glass. The channel is two mirrored halves, whose backs are capped with hydrogen and face each other across a gap.", "check_against_measurements": {"summary": "Barriers for holes were compared with 18 photoemission values from three groups, mostly of simple oxides on GaN. A change of insulator within one group's values was 0.63 eV off, against 1.03 eV for predicting no change, but among the metal oxides alone it was hardly better than predicting no change. Barriers for electrons failed the same check (1.6 eV off, no better than no change), and oxynitrides, the interface's own dipole and the other properties are unchecked.", "properties": {"barrier for holes": {"bar": "missed, with an error in a change of 0.63 eV, where 0.5 was allowed and predicting no change gives 1.03", "least_change_taken_as_resolved": "0.65 eV"}}, "failed": {"barrier for electrons": "an error in a change of 1.63 eV, against a bar of 0.50 and 1.60 for predicting no change"}}, "known_limit": "Against 12 measured cases on GaN and SiC, ten of this method's conduction edges were within about 0.8 eV, as often high as low. MgO's was about 3 eV too low, and that of an oxide of Al and Ti 1.5 eV too high. So a change in the barrier for electrons between insulators was no better than predicting none.", "caveats": ["By our own rule, a cell is partly crystallised if its cations' strongest Bragg peak is over half a perfect crystal's. Glassy ones have 0.15 to 0.4 of it, and some lie between.", "The hybrid's gaps of these glasses can miss those of real films by about 2 eV either way. Silica's is 9.9 eV against a measured 8.9 (Afanas'ev and Stesmans, 2000), and MgO's barriers on GaN are 2.3 eV for holes and 0.1 for electrons, against a measured 1.2 and 2.8 (Supardan and colleagues, 2019)."], "against_photoemission": "This very pair wasn't compared. In the check's ZrO₂ on GaN, the insulator's conduction edge over the channel's valence edge is 0.32 eV below one group's measured value, and the barrier for holes is 0.75 eV above one group's measured value. This design may miss by another amount.", "quench_ps": 13.8, "partly_crystallised": false, "strongest_bragg_peak_of_the_cations": 0.278, "barriers_ev": {"electrons": -0.054, "holes": 1.531}, "r2scan_gap_at_one_k_point_ev": 2.131, "largest_force_left_ev_angstrom": 0.669, "structure_from_learned_potential": {"lattice_angstrom": [[9.567, 5.524, 0.0], [-9.567, 5.524, 0.0], [0.0, 0.0, 45.205]], "sites_fractional": [["Ga", 0.0017, 0.5007, 0.6209], ["Ga", 0.1653, 0.8378, 0.6221], ["Ga", 0.0009, 0.0024, 0.6229], ["Ga", 0.1713, 0.3377, 0.6232], ["Ga", 0.3323, 0.6708, 0.6225], ["Ga", 0.3356, 0.1704, 0.6211], ["Ga", 0.5029, 0.5059, 0.6218], ["Ga", 0.6682, 0.8373, 0.6209], ["Ga", 0.4955, 0.9996, 0.6181], ["Ga", 0.6655, 0.334, 0.6189], ["Ga", 0.8346, 0.6691, 0.6188], ["Ga", 0.8324, 0.1658, 0.6215], ["N", 0.1655, 0.6698, 0.6071], ["N", 0.3303, 0.0027, 0.6058], ["N", 0.1672, 0.1704, 0.6079], ["N", 0.3351, 0.5052, 0.6077], ["N", 0.4987, 0.8333, 0.6066], ["N", 0.5017, 0.3391, 0.6062], ["N", 0.6675, 0.6696, 0.6062], ["N", 0.8362, 0.0028, 0.6069], ["N", 0.6658, 0.1665, 0.6059], ["N", 0.8355, 0.5006, 0.6063], ["N", 0.0006, 0.8371, 0.6067], ["N", 0.0016, 0.3331, 0.6079], ["Ga", 0.1668, 0.6675, 0.5639], ["Ga", 0.3322, 0.0003, 0.5631], ["Ga", 0.1664, 0.1672, 0.5643], ["Ga", 0.3335, 0.5007, 0.5642], ["Ga", 0.4996, 0.8324, 0.5634], ["Ga", 0.4999, 0.3343, 0.5633], ["Ga", 0.6661, 0.6667, 0.5633], ["Ga", 0.8342, 0.0003, 0.5638], ["Ga", 0.667, 0.1665, 0.563], ["Ga", 0.8341, 0.5001, 0.5631], ["Ga", 0.0008, 0.8346, 0.5636], ["Ga", 0.0006, 0.333, 0.5641], ["N", 0.0, 0.5, 0.5491], ["N", 0.1667, 0.8333, 0.5491], ["N", 0.0, 0.0, 0.5491], ["N", 0.1667, 0.3333, 0.5491], ["N", 0.3333, 0.6667, 0.5491], ["N", 0.3333, 0.1667, 0.5491], ["N", 0.5, 0.5, 0.5491], ["N", 0.6667, 0.8333, 0.5491], ["N", 0.5, 0.0, 0.5491], ["N", 0.6667, 0.3333, 0.5491], ["N", 0.8333, 0.6667, 0.5491], ["N", 0.8333, 0.1667, 0.5491], ["Ga", 0.0, 0.5, 0.5058], ["Ga", 0.1667, 0.8333, 0.5058], ["Ga", 0.0, 0.0, 0.5058], ["Ga", 0.1667, 0.3333, 0.5058], ["Ga", 0.3333, 0.6667, 0.5058], ["Ga", 0.3333, 0.1667, 0.5058], ["Ga", 0.5, 0.5, 0.5058], ["Ga", 0.6667, 0.8333, 0.5058], ["Ga", 0.5, 0.0, 0.5058], ["Ga", 0.6667, 0.3333, 0.5058], ["Ga", 0.8333, 0.6667, 0.5058], ["Ga", 0.8333, 0.1667, 0.5058], ["N", 0.1667, 0.6667, 0.4916], ["N", 0.3333, 1.0, 0.4916], ["N", 0.1667, 0.1667, 0.4916], ["N", 0.3333, 0.5, 0.4916], ["N", 0.5, 0.8333, 0.4916], ["N", 0.5, 0.3333, 0.4916], ["N", 0.6667, 0.6667, 0.4916], ["N", 0.8333, 1.0, 0.4916], ["N", 0.6667, 0.1667, 0.4916], ["N", 0.8333, 0.5, 0.4916], ["N", 0.0, 0.8333, 0.4916], ["N", 1.0, 0.3333, 0.4916], ["Ga", 0.1667, 0.6667, 0.4483], ["Ga", 0.3333, 1.0, 0.4483], ["Ga", 0.1667, 0.1667, 0.4483], ["Ga", 0.3333, 0.5, 0.4483], ["Ga", 0.5, 0.8333, 0.4483], ["Ga", 0.5, 0.3333, 0.4483], ["Ga", 0.6667, 0.6667, 0.4483], ["Ga", 0.8333, 1.0, 0.4483], ["Ga", 0.6667, 0.1667, 0.4483], ["Ga", 0.8333, 0.5, 0.4483], ["Ga", 0.0, 0.8333, 0.4483], ["Ga", 1.0, 0.3333, 0.4483], ["N", 0.0, 0.5, 0.4342], ["N", 0.1667, 0.8333, 0.4342], ["N", 0.0, 0.0, 0.4342], ["N", 0.1667, 0.3333, 0.4342], ["N", 0.3333, 0.6667, 0.4342], ["N", 0.3333, 0.1667, 0.4342], ["N", 0.5, 0.5, 0.4342], ["N", 0.6667, 0.8333, 0.4342], ["N", 0.5, 0.0, 0.4342], ["N", 0.6667, 0.3333, 0.4342], ["N", 0.8333, 0.6667, 0.4342], ["N", 0.8333, 0.1667, 0.4342], ["Ga", 0.0, 0.5, 0.3909], ["Ga", 0.1667, 0.8333, 0.3909], ["Ga", 0.0, 0.0, 0.3909], ["Ga", 0.1667, 0.3333, 0.3909], ["Ga", 0.3333, 0.6667, 0.3909], ["Ga", 0.3333, 0.1667, 0.3909], ["Ga", 0.5, 0.5, 0.3909], ["Ga", 0.6667, 0.8333, 0.3909], ["Ga", 0.5, 0.0, 0.3909], ["Ga", 0.6667, 0.3333, 0.3909], ["Ga", 0.8333, 0.6667, 0.3909], ["Ga", 0.8333, 0.1667, 0.3909], ["N", 0.1667, 0.6667, 0.3767], ["N", 0.3333, 1.0, 0.3767], ["N", 0.1667, 0.1667, 0.3767], ["N", 0.3333, 0.5, 0.3767], ["N", 0.5, 0.8333, 0.3767], ["N", 0.5, 0.3333, 0.3767], ["N", 0.6667, 0.6667, 0.3767], ["N", 0.8333, 1.0, 0.3767], ["N", 0.6667, 0.1667, 0.3767], ["N", 0.8333, 0.5, 0.3767], ["N", 0.0, 0.8333, 0.3767], ["N", 1.0, 0.3333, 0.3767], ["H", 0.3333, 1.0, 0.3541], ["H", 0.1667, 0.1667, 0.3541], ["H", 0.3333, 0.5, 0.3541], ["H", 0.5, 0.8333, 0.3541], ["H", 0.6667, 0.6667, 0.3541], ["H", 0.6667, 0.1667, 0.3541], ["H", 0.8333, 0.5, 0.3541], ["H", 0.0, 0.8333, 0.3541], ["H", 1.0, 0.3333, 0.3541], ["Ga", 0.0003, 0.4995, 0.0001], ["Ga", 0.1686, 0.8321, 0.9997], ["Ga", 0.0052, 0.0027, 0.9998], ["Ga", 0.1693, 0.3352, 0.999], ["Ga", 0.3332, 0.6645, 0.9984], ["Ga", 0.336, 0.1677, 0.0016], ["Ga", 0.4995, 0.5002, 0.0004], ["Ga", 0.6714, 0.8356, 0.9999], ["Ga", 0.4979, 0.9939, 0.9989], ["Ga", 0.6644, 0.3333, 0.9992], ["Ga", 0.8343, 0.6676, 0.0], ["Ga", 0.8335, 0.1706, 0.0013], ["N", 0.1668, 0.6652, 0.0139], ["N", 0.3345, 0.9966, 0.0143], ["N", 0.1682, 0.1694, 0.0144], ["N", 0.3346, 0.5012, 0.0143], ["N", 0.5013, 0.8296, 0.0138], ["N", 0.5018, 0.3349, 0.0148], ["N", 0.6692, 0.6688, 0.0141], ["N", 0.8378, 0.0044, 0.0141], ["N", 0.6617, 0.1649, 0.0138], ["N", 0.8332, 0.5, 0.0139], ["N", 0.0018, 0.833, 0.0141], ["N", 0.0013, 0.3347, 0.0142], ["Ga", 0.167, 0.6665, 0.057], ["Ga", 0.3337, 0.9991, 0.0572], ["Ga", 0.1667, 0.1674, 0.0572], ["Ga", 0.3335, 0.5004, 0.057], ["Ga", 0.4999, 0.8325, 0.0569], ["Ga", 0.5007, 0.3338, 0.0575], ["Ga", 0.6671, 0.6671, 0.0572], ["Ga", 0.8342, 0.0006, 0.0572], ["Ga", 0.6652, 0.1663, 0.057], ["Ga", 0.8333, 0.5, 0.057], ["Ga", 0.0005, 0.8332, 0.0571], ["Ga", 0.0007, 0.3338, 0.0573], ["N", 0.0, 0.5, 0.0716], ["N", 0.1667, 0.8333, 0.0716], ["N", 0.0, 0.0, 0.0716], ["N", 0.1667, 0.3333, 0.0716], ["N", 0.3333, 0.6667, 0.0716], ["N", 0.3333, 0.1667, 0.0716], ["N", 0.5, 0.5, 0.0716], ["N", 0.6667, 0.8333, 0.0716], ["N", 0.5, 0.0, 0.0716], ["N", 0.6667, 0.3333, 0.0716], ["N", 0.8333, 0.6667, 0.0716], ["N", 0.8333, 0.1667, 0.0716], ["Ga", 0.0, 0.5, 0.1149], ["Ga", 0.1667, 0.8333, 0.1149], ["Ga", 0.0, 0.0, 0.1149], ["Ga", 0.1667, 0.3333, 0.1149], ["Ga", 0.3333, 0.6667, 0.1149], ["Ga", 0.3333, 0.1667, 0.1149], ["Ga", 0.5, 0.5, 0.1149], ["Ga", 0.6667, 0.8333, 0.1149], ["Ga", 0.5, 0.0, 0.1149], ["Ga", 0.6667, 0.3333, 0.1149], ["Ga", 0.8333, 0.6667, 0.1149], ["Ga", 0.8333, 0.1667, 0.1149], ["N", 0.1667, 0.6667, 0.1291], ["N", 0.3333, 1.0, 0.1291], ["N", 0.1667, 0.1667, 0.1291], ["N", 0.3333, 0.5, 0.1291], ["N", 0.5, 0.8333, 0.1291], ["N", 0.5, 0.3333, 0.1291], ["N", 0.6667, 0.6667, 0.1291], ["N", 0.8333, 1.0, 0.1291], ["N", 0.6667, 0.1667, 0.1291], ["N", 0.8333, 0.5, 0.1291], ["N", 0.0, 0.8333, 0.1291], ["N", 1.0, 0.3333, 0.1291], ["Ga", 0.1667, 0.6667, 0.1724], ["Ga", 0.3333, 1.0, 0.1724], ["Ga", 0.1667, 0.1667, 0.1724], ["Ga", 0.3333, 0.5, 0.1724], ["Ga", 0.5, 0.8333, 0.1724], ["Ga", 0.5, 0.3333, 0.1724], ["Ga", 0.6667, 0.6667, 0.1724], ["Ga", 0.8333, 1.0, 0.1724], ["Ga", 0.6667, 0.1667, 0.1724], ["Ga", 0.8333, 0.5, 0.1724], ["Ga", 0.0, 0.8333, 0.1724], ["Ga", 1.0, 0.3333, 0.1724], ["N", 0.0, 0.5, 0.1865], ["N", 0.1667, 0.8333, 0.1865], ["N", 0.0, 0.0, 0.1865], ["N", 0.1667, 0.3333, 0.1865], ["N", 0.3333, 0.6667, 0.1865], ["N", 0.3333, 0.1667, 0.1865], ["N", 0.5, 0.5, 0.1865], ["N", 0.6667, 0.8333, 0.1865], ["N", 0.5, 0.0, 0.1865], ["N", 0.6667, 0.3333, 0.1865], ["N", 0.8333, 0.6667, 0.1865], ["N", 0.8333, 0.1667, 0.1865], ["Ga", 0.0, 0.5, 0.2298], ["Ga", 0.1667, 0.8333, 0.2298], ["Ga", 0.0, 0.0, 0.2298], ["Ga", 0.1667, 0.3333, 0.2298], ["Ga", 0.3333, 0.6667, 0.2298], ["Ga", 0.3333, 0.1667, 0.2298], ["Ga", 0.5, 0.5, 0.2298], ["Ga", 0.6667, 0.8333, 0.2298], ["Ga", 0.5, 0.0, 0.2298], ["Ga", 0.6667, 0.3333, 0.2298], ["Ga", 0.8333, 0.6667, 0.2298], ["Ga", 0.8333, 0.1667, 0.2298], ["N", 0.1667, 0.6667, 0.244], ["N", 0.3333, 1.0, 0.244], ["N", 0.1667, 0.1667, 0.244], ["N", 0.3333, 0.5, 0.244], ["N", 0.5, 0.8333, 0.244], ["N", 0.5, 0.3333, 0.244], ["N", 0.6667, 0.6667, 0.244], ["N", 0.8333, 1.0, 0.244], ["N", 0.6667, 0.1667, 0.244], ["N", 0.8333, 0.5, 0.244], ["N", 0.0, 0.8333, 0.244], ["N", 1.0, 0.3333, 0.244], ["H", 0.3333, 1.0, 0.2665], ["H", 0.1667, 0.1667, 0.2665], ["H", 0.3333, 0.5, 0.2665], ["H", 0.5, 0.8333, 0.2665], ["H", 0.6667, 0.6667, 0.2665], ["H", 0.6667, 0.1667, 0.2665], ["H", 0.8333, 0.5, 0.2665], ["H", 0.0, 0.8333, 0.2665], ["H", 1.0, 0.3333, 0.2665], ["O", 0.801, 0.1505, 0.6618], ["O", 0.4043, 0.1738, 0.8619], ["O", 0.8658, 0.8098, 0.7136], ["O", 0.998, 0.4926, 0.663], ["O", 0.9634, 0.2535, 0.85], ["O", 0.3139, 0.6608, 0.9579], ["Zr", 0.8273, 0.4974, 0.6854], ["Zr", 0.2091, 0.0227, 0.9337], ["O", 0.0465, 0.2514, 0.7848], ["Zr", 0.0622, 0.9723, 0.7017], ["O", 0.7525, 0.3116, 0.7119], ["O", 0.838, 0.6742, 0.9578], ["Sn", 0.6209, 0.8791, 0.8204], ["O", 0.5997, 0.0361, 0.8393], ["O", 0.0174, 0.8363, 0.9131], ["O", 0.4968, 0.5217, 0.8527], ["O", 0.5357, 0.3988, 0.8955], ["Sn", 0.2656, 0.7472, 0.834], ["O", 0.7902, 0.8074, 0.7797], ["Zr", 0.408, 0.4669, 0.8078], ["O", 0.3607, 0.2019, 0.6606], ["O", 0.3398, 0.8067, 0.7657], ["O", 0.2061, 0.1866, 0.71], ["Sn", 0.5477, 0.7007, 0.881], ["O", 0.7147, 0.8692, 0.9596], ["Zr", 0.4217, 0.6464, 0.7468], ["O", 0.1713, 0.8249, 0.9581], ["O", 0.0219, 0.9871, 0.9595], ["O", 0.3052, 0.6784, 0.6634], ["O", 0.1369, 0.5454, 0.8379], ["Sn", 0.6866, 0.6994, 0.6834], ["O", 0.175, 0.3611, 0.9594], ["O", 0.8603, 0.0287, 0.913], ["O", 0.3779, 0.6306, 0.9047], ["O", 0.9904, 0.4991, 0.9583], ["O", 0.2764, 0.5085, 0.7815], ["O", 0.1566, 0.6524, 0.9119], ["O", 0.0503, 0.544, 0.7698], ["O", 0.4288, 0.712, 0.8268], ["O", 0.1931, 0.8873, 0.7188], ["Zr", 0.1914, 0.484, 0.9272], ["Sn", 0.7832, 0.2128, 0.8314], ["O", 0.5375, 0.5749, 0.7714], ["O", 0.0277, 0.9913, 0.7991], ["O", 0.8177, 0.0527, 0.8116], ["Zr", 0.6423, 0.5016, 0.9318], ["O", 0.4786, 0.2872, 0.7223], ["Sn", 0.0199, 0.1925, 0.8914], ["O", 0.594, 0.7179, 0.7229], ["O", 0.0211, 0.0536, 0.8631], ["O", 0.9673, 0.7323, 0.7635], ["O", 0.3531, 0.8682, 0.8674], ["O", 0.809, 0.1849, 0.961], ["Sn", 0.321, 0.852, 0.686], ["Zr", 0.7505, 0.6562, 0.7479], ["O", 0.1988, 0.3738, 0.6642], ["Zr", 0.1527, 0.4909, 0.6897], ["Zr", 0.8695, 0.3715, 0.7485], ["O", 0.5191, 0.1436, 0.7788], ["Sn", 0.0058, 0.6674, 0.9332], ["O", 0.5481, 0.3918, 0.8102], ["O", 0.1414, 0.8045, 0.8159], ["O", 0.1967, 0.1561, 0.906], ["O", 0.8238, 0.6527, 0.6596], ["O", 0.5994, 0.878, 0.7755], ["O", 0.6713, 0.1683, 0.9089], ["Sn", 0.5263, 0.9975, 0.7564], ["O", 0.6772, 0.3266, 0.6601], ["Zr", 0.4966, 0.077, 0.8768], ["O", 0.5019, 0.9518, 0.9586], ["Zr", 0.6517, 0.1495, 0.6824], ["O", 0.2618, 0.6755, 0.7171], ["O", 0.9681, 0.5613, 0.7192], ["O", 0.1695, 0.857, 0.6627], ["O", 0.866, 0.3432, 0.7979], ["O", 0.7293, 0.4583, 0.7611], ["O", 0.695, 0.8194, 0.8529], ["Sn", 0.5197, 0.3144, 0.7652], ["O", 0.2547, 0.3032, 0.8342], ["O", 0.8333, 0.5092, 0.912], ["O", 0.0429, 0.3602, 0.7266], ["O", 0.335, 0.1513, 0.9623], ["O", 0.3627, 0.996, 0.9135], ["Zr", 0.3913, 0.3387, 0.6903], ["O", 0.502, 0.9811, 0.7128], ["Zr", 0.6812, 0.0133, 0.9348], ["Zr", 0.6587, 0.4607, 0.8477], ["O", 0.8194, 0.6282, 0.8322], ["O", 0.6775, 0.3584, 0.9581], ["O", 0.9993, 0.0681, 0.7393], ["O", 0.7547, 0.1273, 0.752], ["O", 0.554, 0.8845, 0.9027], ["Zr", 0.1686, 0.28, 0.7446], ["O", 0.6877, 0.6901, 0.909], ["O", 0.3299, 0.2995, 0.7741], ["O", 0.6904, 0.5447, 0.7083], ["O", 0.6962, 0.3029, 0.8545], ["O", 0.517, 0.5038, 0.9605], ["Zr", 0.8454, 0.0101, 0.7677], ["O", 0.321, 0.4646, 0.7209], ["O", 0.6698, 0.8388, 0.6611], ["O", 0.2118, 0.3763, 0.8902], ["O", 0.5155, 0.5213, 0.6633], ["Sn", 0.3385, 0.3024, 0.8768], ["Zr", 0.8611, 0.8592, 0.9307], ["Zr", 0.9599, 0.7871, 0.8052], ["O", 0.0094, 0.0003, 0.6634], ["Sn", 0.0828, 0.441, 0.8012], ["O", 0.9832, 0.3341, 0.9125], ["Zr", 0.3563, 0.8062, 0.924], ["Sn", 0.1367, 0.7214, 0.7457], ["O", 0.4797, 0.9993, 0.6591], ["Zr", 0.0539, 0.1421, 0.8253], ["Sn", 0.821, 0.3374, 0.9323]]}, "structure_after_r2scan": {"lattice_angstrom": [[9.567, 5.524, 0.0], [-9.567, 5.524, 0.0], [0.0, 0.0, 45.205]], "sites_fractional": [["Ga", 0.0021, 0.5003, 0.6204], ["Ga", 0.1662, 0.8369, 0.6217], ["Ga", 0.001, 0.0014, 0.624], ["Ga", 0.1698, 0.3374, 0.6228], ["Ga", 0.3323, 0.6702, 0.6229], ["Ga", 0.335, 0.1698, 0.6209], ["Ga", 0.5039, 0.5053, 0.6217], ["Ga", 0.6679, 0.8366, 0.6209], ["Ga", 0.4952, 0.9989, 0.6186], ["Ga", 0.6654, 0.3332, 0.6184], ["Ga", 0.8355, 0.6702, 0.6186], ["Ga", 0.831, 0.1645, 0.6218], ["N", 0.1666, 0.669, 0.607], ["N", 0.3309, 0.0026, 0.6058], ["N", 0.1659, 0.1694, 0.6081], ["N", 0.3356, 0.505, 0.6079], ["N", 0.4984, 0.8328, 0.6069], ["N", 0.5013, 0.3384, 0.6062], ["N", 0.6677, 0.6695, 0.6061], ["N", 0.8364, 0.0021, 0.6074], ["N", 0.6654, 0.1654, 0.6059], ["N", 0.8357, 0.501, 0.6063], ["N", 0.0018, 0.838, 0.6069], ["N", 0.0001, 0.3318, 0.6078], ["Ga", 0.1672, 0.6675, 0.5638], ["Ga", 0.3325, 0.0004, 0.5631], ["Ga", 0.1659, 0.1668, 0.5644], ["Ga", 0.3337, 0.5009, 0.5642], ["Ga", 0.4995, 0.8324, 0.5635], ["Ga", 0.4997, 0.3342, 0.5632], ["Ga", 0.6662, 0.6668, 0.5632], ["Ga", 0.8345, 0.0004, 0.5641], ["Ga", 0.6669, 0.1662, 0.563], ["Ga", 0.8341, 0.5003, 0.563], ["Ga", 0.001, 0.8351, 0.5637], ["Ga", 0.0002, 0.3326, 0.564], ["N", 0.0, 0.5, 0.5491], ["N", 0.1667, 0.8333, 0.5491], ["N", 0.0, 0.0, 0.5491], ["N", 0.1667, 0.3333, 0.5491], ["N", 0.3333, 0.6667, 0.5491], ["N", 0.3333, 0.1667, 0.5491], ["N", 0.5, 0.5, 0.5491], ["N", 0.6667, 0.8333, 0.5491], ["N", 0.5, 0.0, 0.5491], ["N", 0.6667, 0.3333, 0.5491], ["N", 0.8333, 0.6667, 0.5491], ["N", 0.8333, 0.1667, 0.5491], ["Ga", 0.0, 0.5, 0.5058], ["Ga", 0.1667, 0.8333, 0.5058], ["Ga", 0.0, 0.0, 0.5058], ["Ga", 0.1667, 0.3333, 0.5058], ["Ga", 0.3333, 0.6667, 0.5058], ["Ga", 0.3333, 0.1667, 0.5058], ["Ga", 0.5, 0.5, 0.5058], ["Ga", 0.6667, 0.8333, 0.5058], ["Ga", 0.5, 0.0, 0.5058], ["Ga", 0.6667, 0.3333, 0.5058], ["Ga", 0.8333, 0.6667, 0.5058], ["Ga", 0.8333, 0.1667, 0.5058], ["N", 0.1667, 0.6667, 0.4916], ["N", 0.3333, 1.0, 0.4916], ["N", 0.1667, 0.1667, 0.4916], ["N", 0.3333, 0.5, 0.4916], ["N", 0.5, 0.8333, 0.4916], ["N", 0.5, 0.3333, 0.4916], ["N", 0.6667, 0.6667, 0.4916], ["N", 0.8333, 1.0, 0.4916], ["N", 0.6667, 0.1667, 0.4916], ["N", 0.8333, 0.5, 0.4916], ["N", 0.0, 0.8333, 0.4916], ["N", 1.0, 0.3333, 0.4916], ["Ga", 0.1667, 0.6667, 0.4483], ["Ga", 0.3333, 1.0, 0.4483], ["Ga", 0.1667, 0.1667, 0.4483], ["Ga", 0.3333, 0.5, 0.4483], ["Ga", 0.5, 0.8333, 0.4483], ["Ga", 0.5, 0.3333, 0.4483], ["Ga", 0.6667, 0.6667, 0.4483], ["Ga", 0.8333, 1.0, 0.4483], ["Ga", 0.6667, 0.1667, 0.4483], ["Ga", 0.8333, 0.5, 0.4483], ["Ga", 0.0, 0.8333, 0.4483], ["Ga", 1.0, 0.3333, 0.4483], ["N", 0.0, 0.5, 0.4342], ["N", 0.1667, 0.8333, 0.4342], ["N", 0.0, 0.0, 0.4342], ["N", 0.1667, 0.3333, 0.4342], ["N", 0.3333, 0.6667, 0.4342], ["N", 0.3333, 0.1667, 0.4342], ["N", 0.5, 0.5, 0.4342], ["N", 0.6667, 0.8333, 0.4342], ["N", 0.5, 0.0, 0.4342], ["N", 0.6667, 0.3333, 0.4342], ["N", 0.8333, 0.6667, 0.4342], ["N", 0.8333, 0.1667, 0.4342], ["Ga", 0.0, 0.5, 0.3909], ["Ga", 0.1667, 0.8333, 0.3909], ["Ga", 0.0, 0.0, 0.3909], ["Ga", 0.1667, 0.3333, 0.3909], ["Ga", 0.3333, 0.6667, 0.3909], ["Ga", 0.3333, 0.1667, 0.3909], ["Ga", 0.5, 0.5, 0.3909], ["Ga", 0.6667, 0.8333, 0.3909], ["Ga", 0.5, 0.0, 0.3909], ["Ga", 0.6667, 0.3333, 0.3909], ["Ga", 0.8333, 0.6667, 0.3909], ["Ga", 0.8333, 0.1667, 0.3909], ["N", 0.1667, 0.6667, 0.3767], ["N", 0.3333, 1.0, 0.3767], ["N", 0.1667, 0.1667, 0.3767], ["N", 0.3333, 0.5, 0.3767], ["N", 0.5, 0.8333, 0.3767], ["N", 0.5, 0.3333, 0.3767], ["N", 0.6667, 0.6667, 0.3767], ["N", 0.8333, 1.0, 0.3767], ["N", 0.6667, 0.1667, 0.3767], ["N", 0.8333, 0.5, 0.3767], ["N", 0.0, 0.8333, 0.3767], ["N", 1.0, 0.3333, 0.3767], ["H", 0.3333, 1.0, 0.3541], ["H", 0.1667, 0.1667, 0.3541], ["H", 0.3333, 0.5, 0.3541], ["H", 0.5, 0.8333, 0.3541], ["H", 0.6667, 0.6667, 0.3541], ["H", 0.6667, 0.1667, 0.3541], ["H", 0.8333, 0.5, 0.3541], ["H", 0.0, 0.8333, 0.3541], ["H", 1.0, 0.3333, 0.3541], ["Ga", 0.9995, 0.4977, 0.9999], ["Ga", 0.168, 0.8306, 0.9994], ["Ga", 0.0054, 0.001, 0.9994], ["Ga", 0.1679, 0.3328, 0.9988], ["Ga", 0.3318, 0.6624, 0.9994], ["Ga", 0.3351, 0.1656, 0.9999], ["Ga", 0.499, 0.4986, 0.0004], ["Ga", 0.6699, 0.8338, 0.9999], ["Ga", 0.4976, 0.9924, 0.9987], ["Ga", 0.6643, 0.3316, 0.9993], ["Ga", 0.8335, 0.6653, 0.0003], ["Ga", 0.8326, 0.1682, 0.0008], ["N", 0.1654, 0.664, 0.0139], ["N", 0.3342, 0.9958, 0.0136], ["N", 0.1686, 0.1674, 0.0138], ["N", 0.3333, 0.4986, 0.0142], ["N", 0.5006, 0.8286, 0.0137], ["N", 0.5003, 0.332, 0.0143], ["N", 0.6685, 0.6671, 0.014], ["N", 0.8377, 0.0026, 0.0136], ["N", 0.6616, 0.1631, 0.0135], ["N", 0.8328, 0.4982, 0.0138], ["N", 0.0015, 0.8315, 0.0138], ["N", 0.0003, 0.3329, 0.0139], ["Ga", 0.1665, 0.6665, 0.0571], ["Ga", 0.3337, 0.9993, 0.057], ["Ga", 0.1669, 0.1672, 0.057], ["Ga", 0.3332, 0.4999, 0.0572], ["Ga", 0.5, 0.8326, 0.057], ["Ga", 0.5001, 0.3331, 0.0573], ["Ga", 0.6669, 0.6669, 0.0573], ["Ga", 0.8343, 0.0005, 0.0571], ["Ga", 0.6652, 0.1661, 0.057], ["Ga", 0.8333, 0.4997, 0.0572], ["Ga", 0.0005, 0.8332, 0.0571], ["Ga", 0.0005, 0.3336, 0.0572], ["N", 0.0, 0.5, 0.0716], ["N", 0.1667, 0.8333, 0.0716], ["N", 0.0, 0.0, 0.0716], ["N", 0.1667, 0.3333, 0.0716], ["N", 0.3333, 0.6667, 0.0716], ["N", 0.3333, 0.1667, 0.0716], ["N", 0.5, 0.5, 0.0716], ["N", 0.6667, 0.8333, 0.0716], ["N", 0.5, 0.0, 0.0716], ["N", 0.6667, 0.3333, 0.0716], ["N", 0.8333, 0.6667, 0.0716], ["N", 0.8333, 0.1667, 0.0716], ["Ga", 0.0, 0.5, 0.1149], ["Ga", 0.1667, 0.8333, 0.1149], ["Ga", 0.0, 0.0, 0.1149], ["Ga", 0.1667, 0.3333, 0.1149], ["Ga", 0.3333, 0.6667, 0.1149], ["Ga", 0.3333, 0.1667, 0.1149], ["Ga", 0.5, 0.5, 0.1149], ["Ga", 0.6667, 0.8333, 0.1149], ["Ga", 0.5, 0.0, 0.1149], ["Ga", 0.6667, 0.3333, 0.1149], ["Ga", 0.8333, 0.6667, 0.1149], ["Ga", 0.8333, 0.1667, 0.1149], ["N", 0.1667, 0.6667, 0.1291], ["N", 0.3333, 1.0, 0.1291], ["N", 0.1667, 0.1667, 0.1291], ["N", 0.3333, 0.5, 0.1291], ["N", 0.5, 0.8333, 0.1291], ["N", 0.5, 0.3333, 0.1291], ["N", 0.6667, 0.6667, 0.1291], ["N", 0.8333, 1.0, 0.1291], ["N", 0.6667, 0.1667, 0.1291], ["N", 0.8333, 0.5, 0.1291], ["N", 0.0, 0.8333, 0.1291], ["N", 1.0, 0.3333, 0.1291], ["Ga", 0.1667, 0.6667, 0.1724], ["Ga", 0.3333, 1.0, 0.1724], ["Ga", 0.1667, 0.1667, 0.1724], ["Ga", 0.3333, 0.5, 0.1724], ["Ga", 0.5, 0.8333, 0.1724], ["Ga", 0.5, 0.3333, 0.1724], ["Ga", 0.6667, 0.6667, 0.1724], ["Ga", 0.8333, 1.0, 0.1724], ["Ga", 0.6667, 0.1667, 0.1724], ["Ga", 0.8333, 0.5, 0.1724], ["Ga", 0.0, 0.8333, 0.1724], ["Ga", 1.0, 0.3333, 0.1724], ["N", 0.0, 0.5, 0.1865], ["N", 0.1667, 0.8333, 0.1865], ["N", 0.0, 0.0, 0.1865], ["N", 0.1667, 0.3333, 0.1865], ["N", 0.3333, 0.6667, 0.1865], ["N", 0.3333, 0.1667, 0.1865], ["N", 0.5, 0.5, 0.1865], ["N", 0.6667, 0.8333, 0.1865], ["N", 0.5, 0.0, 0.1865], ["N", 0.6667, 0.3333, 0.1865], ["N", 0.8333, 0.6667, 0.1865], ["N", 0.8333, 0.1667, 0.1865], ["Ga", 0.0, 0.5, 0.2298], ["Ga", 0.1667, 0.8333, 0.2298], ["Ga", 0.0, 0.0, 0.2298], ["Ga", 0.1667, 0.3333, 0.2298], ["Ga", 0.3333, 0.6667, 0.2298], ["Ga", 0.3333, 0.1667, 0.2298], ["Ga", 0.5, 0.5, 0.2298], ["Ga", 0.6667, 0.8333, 0.2298], ["Ga", 0.5, 0.0, 0.2298], ["Ga", 0.6667, 0.3333, 0.2298], ["Ga", 0.8333, 0.6667, 0.2298], ["Ga", 0.8333, 0.1667, 0.2298], ["N", 0.1667, 0.6667, 0.244], ["N", 0.3333, 1.0, 0.244], ["N", 0.1667, 0.1667, 0.244], ["N", 0.3333, 0.5, 0.244], ["N", 0.5, 0.8333, 0.244], ["N", 0.5, 0.3333, 0.244], ["N", 0.6667, 0.6667, 0.244], ["N", 0.8333, 1.0, 0.244], ["N", 0.6667, 0.1667, 0.244], ["N", 0.8333, 0.5, 0.244], ["N", 0.0, 0.8333, 0.244], ["N", 1.0, 0.3333, 0.244], ["H", 0.3333, 1.0, 0.2665], ["H", 0.1667, 0.1667, 0.2665], ["H", 0.3333, 0.5, 0.2665], ["H", 0.5, 0.8333, 0.2665], ["H", 0.6667, 0.6667, 0.2665], ["H", 0.6667, 0.1667, 0.2665], ["H", 0.8333, 0.5, 0.2665], ["H", 0.0, 0.8333, 0.2665], ["H", 1.0, 0.3333, 0.2665], ["O", 0.7955, 0.149, 0.6622], ["O", 0.4111, 0.1792, 0.8609], ["O", 0.8489, 0.8416, 0.7199], ["O", 0.0001, 0.4927, 0.6623], ["O", 0.9582, 0.2803, 0.8385], ["O", 0.3079, 0.6523, 0.959], ["Zr", 0.832, 0.4981, 0.684], ["Zr", 0.2072, 0.011, 0.9317], ["O", 0.0524, 0.2635, 0.7851], ["Zr", 0.0567, 0.9804, 0.7046], ["O", 0.7481, 0.318, 0.7112], ["O", 0.836, 0.6677, 0.9578], ["Sn", 0.6475, 0.8514, 0.8136], ["O", 0.5994, 0.0024, 0.8313], ["O", 0.0108, 0.8281, 0.9126], ["O", 0.4756, 0.5092, 0.8545], ["O", 0.5335, 0.3925, 0.8956], ["Sn", 0.2908, 0.753, 0.8191], ["O", 0.7655, 0.7973, 0.7844], ["Zr", 0.3871, 0.4661, 0.8085], ["O", 0.3562, 0.1992, 0.6605], ["O", 0.3148, 0.8217, 0.7739], ["O", 0.1992, 0.1889, 0.7101], ["Sn", 0.5451, 0.6922, 0.8813], ["O", 0.7056, 0.8615, 0.9593], ["Zr", 0.4198, 0.6393, 0.7466], ["O", 0.171, 0.8211, 0.9573], ["O", 0.0221, 0.9827, 0.9589], ["O", 0.3051, 0.6782, 0.6645], ["O", 0.2031, 0.5516, 0.831], ["Sn", 0.6861, 0.6984, 0.6835], ["O", 0.1686, 0.3491, 0.9588], ["O", 0.8578, 0.0209, 0.9145], ["O", 0.3802, 0.6302, 0.9068], ["O", 0.9898, 0.4939, 0.9577], ["O", 0.271, 0.497, 0.7749], ["O", 0.1563, 0.649, 0.9117], ["O", 0.0455, 0.5367, 0.7703], ["O", 0.4505, 0.6962, 0.8136], ["O", 0.1719, 0.8798, 0.7197], ["Zr", 0.1895, 0.481, 0.9281], ["Sn", 0.7633, 0.1859, 0.8231], ["O", 0.5296, 0.5552, 0.7696], ["O", 0.0334, 0.9616, 0.8089], ["O", 0.819, 0.0408, 0.8018], ["Zr", 0.639, 0.4949, 0.9321], ["O", 0.4807, 0.3118, 0.7222], ["Sn", 0.0232, 0.1855, 0.8952], ["O", 0.5829, 0.6951, 0.7211], ["O", 0.9741, 0.07, 0.8604], ["O", 0.9491, 0.7246, 0.7652], ["O", 0.3556, 0.877, 0.8532], ["O", 0.8052, 0.1778, 0.9602], ["Sn", 0.3153, 0.8505, 0.687], ["Zr", 0.7355, 0.6451, 0.7502], ["O", 0.1948, 0.3751, 0.6637], ["Zr", 0.1554, 0.4947, 0.6904], ["Zr", 0.8729, 0.3691, 0.7463], ["O", 0.5231, 0.1517, 0.7778], ["Sn", 0.0025, 0.6603, 0.9324], ["O", 0.5274, 0.3866, 0.8108], ["O", 0.1047, 0.7397, 0.8166], ["O", 0.1823, 0.1341, 0.9016], ["O", 0.8267, 0.6578, 0.6595], ["O", 0.5764, 0.8587, 0.7662], ["O", 0.6704, 0.1627, 0.9078], ["Sn", 0.5123, 0.9946, 0.7569], ["O", 0.6775, 0.3266, 0.6595], ["Zr", 0.4907, 0.058, 0.8712], ["O", 0.4976, 0.9494, 0.9579], ["Zr", 0.6479, 0.1501, 0.683], ["O", 0.2666, 0.6886, 0.7205], ["O", 0.9764, 0.5603, 0.7182], ["O", 0.1693, 0.8503, 0.6622], ["O", 0.839, 0.3275, 0.7916], ["O", 0.7215, 0.4586, 0.7614], ["O", 0.6905, 0.8052, 0.8527], ["Sn", 0.5125, 0.3218, 0.7659], ["O", 0.2439, 0.2901, 0.8344], ["O", 0.8303, 0.5022, 0.9116], ["O", 0.0354, 0.3546, 0.725], ["O", 0.3302, 0.1431, 0.9602], ["O", 0.3489, 0.9751, 0.9085], ["Zr", 0.3796, 0.3379, 0.6893], ["O", 0.4817, 0.9862, 0.7137], ["Zr", 0.6765, 0.0092, 0.9333], ["Zr", 0.6332, 0.4248, 0.8488], ["O", 0.7947, 0.5945, 0.8355], ["O", 0.6758, 0.3531, 0.958], ["O", 0.0101, 0.0759, 0.7437], ["O", 0.7431, 0.1134, 0.745], ["O", 0.5434, 0.8847, 0.9001], ["Zr", 0.1708, 0.2921, 0.7464], ["O", 0.6836, 0.6843, 0.9096], ["O", 0.3171, 0.2881, 0.7744], ["O", 0.7248, 0.569, 0.7088], ["O", 0.6729, 0.2629, 0.8497], ["O", 0.5134, 0.4982, 0.9604], ["Zr", 0.8174, 0.9838, 0.7561], ["O", 0.3123, 0.4661, 0.7176], ["O", 0.6657, 0.8349, 0.6611], ["O", 0.2117, 0.3701, 0.8923], ["O", 0.5188, 0.5181, 0.6634], ["Sn", 0.3347, 0.2992, 0.8757], ["Zr", 0.8558, 0.8504, 0.9322], ["Zr", 0.9439, 0.7576, 0.8098], ["O", 0.0044, 0.9956, 0.6649], ["Sn", 0.0518, 0.4276, 0.8053], ["O", 0.981, 0.3305, 0.9113], ["Zr", 0.3537, 0.8001, 0.9257], ["Sn", 0.1198, 0.7172, 0.7475], ["O", 0.479, 0.9968, 0.6597], ["Zr", 0.0463, 0.1352, 0.8211], ["Sn", 0.8167, 0.3301, 0.9317]]}, "definitions": "The barrier for holes is the channel's valence edge less the insulator's, and that for electrons is the insulator's conduction edge less the channel's. By our own rule, the glass's valence edge passes over one filled level for every 20 anions, which in oxides usually puts it 0.2 to 0.7 eV under the highest, and with nitrogen can put it further. Its conduction edge passes over up to as many empty levels that are spread over fewer than ten atoms.", "run_times": ["r²SCAN and HSE06 on the channel's crystal (4 atoms): 11 s on 16 vCPUs (Intel Xeon).", "melt, quench and vibrations of the glass with PET-MAD, 6 runs (105 atoms): 2,635 to 2,782 s each on 4 vCPUs (AMD EPYC).", "r²SCAN relaxation of the glass in the DFT code, 6 runs (105 atoms): 156 to 496 s each on 16 vCPUs (AMD EPYC, Intel Xeon).", "levels of the glass in the DFT code, once with HSE06 and twice with dielectric-dependent PBE0, 6 runs (105 atoms): 268 to 823 s each on 16 vCPUs (AMD EPYC, Intel Xeon).", "melt and quench of the insulator on the channel with PET-MAD, 10 runs (282 atoms): 1,412 to 3,982 s each on 16 vCPUs (AMD EPYC).", "r²SCAN relaxation of the stack in the DFT code, 10 runs (372 atoms): 296 to 666 s each on 16 vCPUs (AMD EPYC, Intel Xeon)."]}